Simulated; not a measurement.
{"formula": "ZnS", "space_group": "P6_3mc", "property": "Seebeck coefficient against doping and temperature", "of": {"carriers": "holes"}, "method": {"name": "Boltzmann equation at a constant relaxation time, on r²SCAN's bands with spin–orbit coupling", "program": "The DFT code and BoltzTraP2 26.3.1", "known_error": "In our only tests with gaps over 1 eV in r²SCAN, on three oxides and TiCoSb, whose gaps reach 2.2 eV, it fell short of all 14 measured coefficients, typically by a third. Our checks add no k-points between the lines that a note describes, so a value can occasionally be off by several times what they show, above all where many bands cross near an edge, as in a supercell."}, "notes": ["Each mass is that of one parabolic band with as many holes and the same conductivity or Seebeck coefficient.", "The values without an axis are for grains of all orientations side by side.", "While one sign of carrier conducts, the coefficient depends on how the relaxation time changes with energy, and not on its length. The second set of values has scattering in proportion to the density of states, which in doped crystals missed measurements by more, nearly always falling short, and sometimes had the wrong sign.", "Doping only moves the Fermi level in the static crystal's bands, which is crude at 10²¹ per cm³. Phonon drag and polarons are left out, and whether the crystal can be so doped or so heated isn't calculated.", "The remaining notes are on the crystal's structure and ground state.", "The gap in r²SCAN is typically 20 to 30% too narrow, by our tests."], "caution": "Some of these results are doubtful; see the notes after them.", "values": {"net_doping_per_cm3": [1e+18, 1e+19, 1e+20, 1e+21], "seebeck_coefficient_microvolt_per_K": {"300 K": [562, 366, 186, 59], "600 K": [666, 468, 275, 114], "900 K": [726, 528, 332, 155]}, "seebeck_coefficient_with_scattering_by_density_of_states_microvolt_per_K": {"300 K": [480, 287, 124, 35], "600 K": [596, 399, 212, 75], "900 K": [661, 463, 270, 108]}, "seebeck_coefficient_by_axis_microvolt_per_K": {"a": {"300 K": [561, 365, 187, 63], "600 K": [670, 472, 280, 117], "900 K": [730, 532, 336, 158]}, "c": {"300 K": [565, 368, null, null], "600 K": [null, null, null, null], "900 K": [null, null, null, null]}}, "conductivity_over_relaxation_time_1e18_per_ohm_m_s": {"300 K": [0.024, 0.24, 2.3, 20], "600 K": [0.022, 0.22, 2.2, 20], "900 K": [0.021, 0.21, 2.1, 20]}, "conductivity_over_relaxation_time_by_axis_1e18_per_ohm_m_s": {"a": {"300 K": [0.025, 0.25, 2.5, 23], "600 K": [0.024, 0.24, 2.4, 23], "900 K": [0.023, 0.23, 2.3, 22]}, "c": {"300 K": [0.021, 0.21, null, null], "600 K": [null, null, null, null], "900 K": [null, null, null, null]}}, "fermi_level_below_the_valence_band_top_eV": {"300 K": [-0.09, -0.03, 0.04, 0.19], "600 K": [-0.26, -0.14, -0.01, 0.18], "900 K": [-0.44, -0.27, -0.08, 0.15]}, "conductivity_mass_in_electron_masses": {"300 K": [1.2, 1.2, 1.2, 1.4], "600 K": [1.3, 1.3, 1.3, 1.4], "900 K": [1.3, 1.3, 1.3, 1.4]}, "seebeck_mass_in_electron_masses": {"300 K": [1.7, 1.7, 1.8, 2.0], "600 K": [1.9, 1.9, 1.9, 2.1], "900 K": [2.0, 2.0, 2.0, 2.1]}, "highest_power_factor_over_relaxation_time_1e10_W_per_m_K2_s": {"300 K": 9.1, "600 K": 26, "900 K": 48}, "doping_at_that_power_factor_per_cm3": {"300 K": 3e+20, "600 K": 1e+21, "900 K": 1e+21}, "seebeck_coefficient_at_that_power_factor_microvolt_per_K": {"300 K": 126, "600 K": 114, "900 K": 155}, "gap_of_these_bands_eV": 2.71}, "structure": {"cell": {"a": 3.81, "c": 18.689}, "sites": [["Zn", "2a", 0, 0, 0], ["Zn", "2b", "1/3", "2/3", 0.1668], ["Zn", "2b", "1/3", "2/3", 0.8332], ["S", "2a", 0, 0, 0.1251], ["S", "2b", "1/3", "2/3", 0.2916], ["S", "2b", "1/3", "2/3", 0.9581]], "relaxed_in": "r²SCAN", "starting_structure": "a calculated one from the Materials Project"}, "ground_state": {"method": "r²SCAN", "program": "dft", "energy_above_hull_meV_per_atom": 0, "magnetic_order": "none"}, "notes_on_the_results": {"notes": ["The bands have a gap of 2.71 eV, against a gap of 2.73 eV without spin–orbit coupling.", "The sums count the calculated bands' states within 1.2 eV of the band edges, with BoltzTraP2's limit on the Fermi function's argument (fd._FD_XMAX) set to 60. For the second set, our script finds the mean squared velocity at each energy in bins of 0.005 meV, on up to eight randomly shifted k-meshes.", "BoltzTraP2 interpolated the bands from 149 k-points that symmetry leaves distinct, and misses further points near the edges by about 2 meV. The crystal's lattice planes lie up to 18.7 Å apart, so each k-point near a band edge was put on a line of 16 across the zone, at right angles to those planes. As a check, the sums were repeated with lines of half as many, and with a Fourier series that is smoother from one line to the next, each time with other random shifts. That changes the given tables of Seebeck coefficients and conductivities by 5% or less, with a coefficient's size taken as at least 86 μV/K and at most 500. Any that it changes by over 5%, or doesn't give, is null, as is an axis's coefficient wherever its conductivity is. So is any mass or power factor that rests on one, or itself changes by over 10%, or whose best doping isn't settled.", "The highest power factor is sought among the dopings of 10¹⁷ to 10²¹ per cm³ that give the coefficient the carriers' own sign, and leave the Fermi level within 0.5 eV of the gap. At 600 and 900 K it is still rising at one of those limits."]}, "run_times": {"this_property": ["r²SCAN+SOC single point with band energies, 3 runs (12 atoms, 72 k-points): from 12 s (bands at 14 k-points) to 20 s (bands at 28 k-points) on 16 vCPUs (AMD EPYC), summing to 49 s.", "r²SCAN+SOC single point with band energies (12 atoms, 72 k-points, bands at 102 k-points): 3.8 min on 4 vCPUs (Intel Xeon).", "BoltzTraP2, band interpolation and Boltzmann transport, 3 runs (12 atoms, 38 bands): from 34 s (89 irreducible k-points) to 72 s (149 irreducible k-points) on 4 vCPUs (AMD EPYC), summing to 2.8 min.", "Together these used 40 vCPU-minutes."]}}